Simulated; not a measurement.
{"formula": "PdTcF6", "space_group": "R-3", "property": "orbital make-up of the electronic states", "method": {"name": "r²SCAN, with Löwdin's projections of the states", "program": "our DFT code", "known_error": "In our tests on 61 crystals, our DFT code and VASP agreed within 0.05 eV on a centre and 1 point on a share nine times in ten, but another choice of orbitals often changes a share by 10 to 60% of itself, and typically moves a centre by 0.1 eV, or by 0.3 for an early metal's d and 0.7 for a metal's p."}, "notes": ["Our DFT code projects the states on free atoms' orbitals, made orthogonal by Löwdin's method, and our own script averages over energy, so counts and shares are approximate.", "A shell's centre is the mean energy of the middle 80% of its filled states, over all its element's atoms, and its marks are the means around their 10% and 90% points. Its count includes its share of the bonds, so a formally empty shell has one too.", "What a shell has below the lowest energy that is counted, as in the 2s bands of N, O and F, is left out, so its count can be short.", "Energies are from the valence-band top, and states are counted down to −12 eV. A shell may have gaps between its marks, so its centre is a mean and needn't be a level. Weight in a distant band can pull a mark far out, and the centre too.", "The shares of the highest filled and the lowest empty state are means over any states that are degenerate with them. Those within 0.3 eV can differ, since a flatter band nearby can outweigh that state.", "The rest of the states lies in shells that aren't named, such as most elements' outer s, or in no orbital, as between the atoms. Most metals' empty p shells aren't projected on, so their neighbours' counts and shares take in part of that weight.", "The remaining notes are on the crystal's structure and ground state.", "r²SCAN can choose the wrong magnetic order, or give one to a crystal that really has none."], "caution": "The crystal's structure or ground state is in some doubt; see the notes after the results.", "values": {"filled_shells": {"Pd 4d": {"electrons_per_atom": 8.3, "centre_eV": -1.87, "lower_mark_eV": -5.4, "upper_mark_eV": -0.8}, "Tc 4d": {"electrons_per_atom": 4.5, "centre_eV": -3.4, "lower_mark_eV": -6.9, "upper_mark_eV": -0.2}, "F 2p": {"electrons_per_atom": 5.6, "centre_eV": -4.46, "lower_mark_eV": -6.4, "upper_mark_eV": -2.6}}, "shares_within_0.3_eV_of_the_valence_band_top_percent": {"Tc 4d": 56, "F 2p": 33, "Pd 4d": 10, "the rest": 2}, "shares_within_0.3_eV_of_the_conduction_band_bottom_percent": {"Pd 4d": 72, "F 2p": 18, "Tc 4d": 6, "the rest": 4}, "shares_of_the_highest_filled_state_percent": {"Tc 4d": 46, "F 2p": 33, "Pd 4d": 19, "the rest": 3}, "shares_of_the_lowest_empty_state_percent": {"Pd 4d": 63, "F 2p": 16, "Tc 4d": 16, "the rest": 5}, "other_spins_edge_below_the_valence_band_top_eV": 0.6, "other_spins_edge_above_the_conduction_band_bottom_eV": 0.83, "top_and_bottom_have_opposite_spins": false}, "structure": {"cell": {"a": 5.091, "c": 14.336}, "sites": [["Pd", "3a", 0, 0, 0], ["Tc", "3b", 0, 0, 0.5], ["F", "18f", -0.0226, 0.3356, 0.9118]], "relaxed_in": "r²SCAN", "starting_structure": "a calculated one from the Open Quantum Materials Database"}, "ground_state": {"method": "r²SCAN", "program": "our DFT code", "energy_above_hull_meV_per_atom": 0, "magnetic_order": "ferrimagnetic"}, "notes_on_the_results": {"notes": ["The remaining notes are on the crystal's structure and ground state.", "Without a U, the gap in r²SCAN of a compound with moments on an open d shell can be several times too narrow."]}, "run_times": {"this_property": ["Our DFT code, r²SCAN single point with density of states (8 atoms, 6×6×6 k-mesh, 13×13×13 k-mesh for the density of states, spin-polarised): 47 s on 16 vCPUs (Intel Xeon)."]}}